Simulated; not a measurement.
{"formula": "K2Pt(NO2)4Cl2", "space_group": "P2_1/c", "property": "spin–orbit splittings at the band edges", "method": {"name": "r²SCAN with spin–orbit coupling", "program": "dft", "known_error": "In our tests on 11 semiconductors with no atom heavier than tellurium, r²SCAN's split-off energies were typically 5% under the measured ones (in Carrier and Wei, arXiv:cond-mat/0403409), while its gaps are usually too narrow, and its spin splittings have had only one test against measurement (Sakano et al., arXiv:1205.3005)."}, "notes": ["The bands, and so the gap, were made self-consistent with spin–orbit coupling, with no atom moved.", "The crystal has an inversion, which with time reversal keeps every level twofold, so no band's spins are split.", "The remaining notes are on the crystal's structure and ground state.", "A real form can lie above another if it is made at high pressure or temperature. DFT can also misrank two forms, as r²SCAN puts rutile above anatase, and hcp Co above bcc.", "In our tests on compounds of Rh, Ir, Pd, Pt or Au with oxygen or a halogen, the gap in r²SCAN was typically 30 to 50% narrower than HSE06's, which may itself be too wide."], "caution": "The crystal's structure or ground state is in some doubt; see the notes after the results.", "values": {"r²SCAN_gap_without_the_coupling_eV": 2.28, "r²SCAN_gap_with_the_coupling_eV": 2.31, "valence_top_at": "Γ", "conduction_bottom_at": "Γ", "valence_spin_splitting_meV": 0, "valence_spin_splitting_coefficient_α_eV_Å": 0, "conduction_spin_splitting_meV": 0, "conduction_spin_splitting_coefficient_α_eV_Å": 0}, "structure": {"cell": {"a": 7.66, "b": 9.706, "c": 8.693, "beta": 117.67}, "sites": [["K", "4e", 0.3505, 0.0203, 0.7095], ["Pt", "2a", 0, 0, 0], ["N", "4e", 0.1316, -0.0022, 0.2702], ["N", "4e", 0.2006, 0.657, 0.5239], ["Cl", "4e", 0.2318, 0.1643, 0.0168], ["O", "4e", 0.0289, 0.4938, 0.843], ["O", "4e", 0.2026, 0.7412, 0.1066], ["O", "4e", 0.3116, -0.0112, 0.3515], ["O", "4e", 0.3165, 0.64, 0.4649]], "relaxed_in": "r²SCAN", "starting_structure": "a measured one from the Crystallography Open Database"}, "ground_state": {"method": "r²SCAN", "program": "dft", "energy_above_hull_meV_per_atom": 29, "magnetic_order": "none"}, "notes_on_the_results": {"notes": ["Without the coupling, neither edge is a threefold level that lies clear of the other bands, so no split-off energy is given.", "The remaining notes are on the crystal's structure and ground state.", "The crystal's relaxation moved far from the starting structure.", "Its cell's c ends 8% shorter than in the measured structure from which it began, which is beyond the usual error.", "Started from a learned potential's guess instead, DFT relaxes the crystal into another form, with space group P2_1/c and 16.39 Å³ per atom, which is 17 meV per atom lower.", "Another structure of this formula, one from the Materials Project in space group P2_1/c too but with its atoms arranged differently, lies 17 meV per atom below the crystal."]}, "run_times": {"this_property": ["r²SCAN+SOC single point with band energies (34 atoms, 20 k-points, with a search for the band edges over many further k-points): 33 s on 16 vCPUs (AMD EPYC)."]}}